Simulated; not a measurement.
{"formula": "Na3SbO4", "space_group": "P2/c", "property": "relaxed structure and formation energy", "method": {"name": "r²SCAN", "program": "dft", "known_error": "On oxides and halides in our tests, it missed measured formation enthalpies by 0.07 eV per atom and volumes by 1% on average. Its competing phases and elements may have used one too. Put on one zero, their energies agreed within 0.13 meV per atom in nine of ten, but about one magnetic run in fifty ended in another state."}, "notes": ["A learned potential took the relaxation's first steps, and DFT finished it. No distortion of lower symmetry was looked for, except any that an order of spins or orbitals brings, so the crystal may be unstable against one.", "The values with spin–orbit coupling rest on a further run, with no atom moved. All the others leave it out.", "The hull is built from a list of measured and predicted phases of these elements, in the same method. Most of those were relaxed by a learned potential and then loosely by DFT, which in a few left the potential's cell as it was.", "A label such as Na1 counts that element's sites, in the structure's order.", "The formation energy is relative to bcc Na, rhombohedral Sb and O₂ molecules.", "Our list of phases has no other structure of this formula, so none was compared.", "The gap in r²SCAN is typically 20 to 30% too narrow, by our tests."], "structure": {"cell": {"a": 5.772, "b": 6.566, "c": 5.427, "beta": 109.46}, "sites": [["Na", "2e", 0, 0.1018, 0.25], ["Na", "2e", 0, 0.6249, 0.25], ["Na", "2f", 0.5, 0.8851, 0.25], ["Sb", "2f", 0.5, 0.3684, 0.25], ["O", "4g", 0.2723, 0.1667, 0.0409], ["O", "4g", 0.3036, 0.4032, 0.5009]], "relaxed_in": "r²SCAN", "before_relaxation": {"source": "a measured one from the Crystallography Open Database", "space_group": "P2/c", "cell": {"a": 5.795, "b": 6.595, "c": 5.418, "beta": 109.4}, "sites": [["Na", "2e", 0, 0.106, 0.25], ["Na", "2e", 0, 0.626, 0.25], ["Na", "2f", 0.5, 0.881, 0.25], ["Sb", "2f", 0.5, 0.364, 0.25], ["O", "4g", 0.268, 0.158, 0.029], ["O", "4g", 0.297, 0.397, 0.5]]}}, "values": {"formation_energy_eV_per_atom": -1.829, "energy_above_hull_meV_per_atom": 0, "cohesive_energy_eV_per_atom": 3.97, "band_gap_eV": 3.07, "gap_is_direct": true, "least_direct_gap_eV": 3.07, "density_g_per_cm3": 4.36, "volume_Å3_per_atom": 12.12, "magnetic_order": "none", "formation_energy_with_spin_orbit_eV_per_atom": -1.825, "band_gap_with_spin_orbit_eV": 3.08, "least_direct_gap_with_spin_orbit_eV": 3.08, "dimensions_of_bonding": 3, "is_polar": false, "nearest_neighbours_Å": {"Sb–O": 1.94, "Na–O": 2.26}, "neighbours": {"Na1": "6 O (2 at 2.26, 2 at 2.53 and 2 at 2.69 Å) [NaO₆ octahedron, uneven bonds, angles 71 to 102°]", "Na2": "6 O (2 at 2.28, 2 at 2.34 and 2 at 2.55 Å) [NaO₆ octahedron, uneven bonds, angles 75 to 106°]", "Na3": "6 O (2 at 2.33, 2 at 2.38 and 2 at 2.39 Å) [NaO₆ octahedron, angles 75 to 106°]", "Sb": "6 O (2 at 1.94, 2 at 2.05 and 2 at 2.08 Å) [SbO₆ octahedron, angles 78 to 96°]", "O1": "1 Sb at 1.94 Å and 5 Na at 2.26 to 2.53 Å", "O2": "2 Sb at 2.05 and 2.08 Å (102° apart) and 4 Na at 2.34 to 2.69 Å"}, "shortest_distances_of_other_pairs_Å": {"Na–Na": 3.02, "Na–Sb": 3.17, "Sb–Sb": 3.22}, "lowest_mixture_of_other_formulas": [{"formula": "Na5SbO5", "space_group": "C2/c", "share_of_atoms": 0.688, "formation_energy_eV_per_atom": -1.71, "structure_is_by_analogy": true}, {"formula": "NaSbO3", "space_group": "R-3", "share_of_atoms": 0.312, "formation_energy_eV_per_atom": -1.789, "structure_is_from": "the Materials Project"}], "energy_above_that_mixture_meV_per_atom": -95}, "measured": ["Measured at an unlisted temperature: a = 5.795 Å, b = 6.595 Å, c = 5.418 Å and β = 109.40° (Schwedes and Hoppe, Zeitschrift für anorganische und allgemeine Chemie 393, 136, 1972; COD 1525240). The relaxed volume is 0.7% smaller. In the measured cell, the relaxed fractional coordinates put every atom within 0.09 Å of its measured place.", "Measured on Na3SbO4 (phase not stated): formation enthalpy -346.4 kcal/mol, or -1.878 eV/atom.", "Measured on Na3SbO4 (phase not stated): formation enthalpy -352 kcal/mol (298 K).", "Measured: volume 12.21 Å³/atom (diffraction)."], "notes_on_the_results": {"notes": ["Through its 6 O, Na1 shares edges with 10 Na and 2 Sb, and corners with 2 Na (Na–O–Na 158°) and 4 Sb. Through its 6 O, Na2 shares edges with 8 Na and 4 Sb, and corners with 4 Na (Na–O–Na 162 to 164°) and 2 Sb. Through its 6 O, Na3 shares edges with 8 Na and 4 Sb, and corners with 6 Na (Na–O–Na 158 to 164°). Through its 6 O, Sb shares edges with 10 Na and 2 Sb, and corners with 6 Na.", "The relaxed crystal is itself among the listed phases, one from the Materials Project, and the Materials Project or the COD lists a sample in its space group.", "No moments survive from a start with parallel spins.", "The band gap is direct, at Γ."]}, "run_times": {"relaxation_and_ground_state": ["r²SCAN single point, 2 runs (16 atoms): 11 s (36 k-points) and 18 s (48 k-points, spin-polarised) on 4 vCPUs.", "r²SCAN single point (16 atoms, 192 k-points): 11 s on 16 vCPUs (AMD EPYC).", "r²SCAN relaxation (16 atoms, 48 k-points, 6 steps): 6 s on 16 vCPUs (AMD EPYC).", "r²SCAN single point with band energies (16 atoms, 48 k-points, bands at 123 k-points): 8 s on 16 vCPUs (AMD EPYC).", "r²SCAN single point with band energies (16 atoms, 48 k-points, bands at 5 k-points): 11 s on 4 vCPUs (AMD EPYC).", "r²SCAN+SOC single point with band energies (16 atoms, 36 k-points, bands at 12 k-points): 10 s on 16 vCPUs (AMD EPYC).", "Together these used 12 vCPU-minutes."]}}